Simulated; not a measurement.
{"material": "amorphous Ge₄₉Se₅₁", "family": "infrared chalcogenide glasses", "design": {"base": "Ge", "second": "Se", "second_percent": 51, "third": null, "third_percent": 0, "fourth": null, "fourth_percent": 0}, "nominal_atomic_percent": {"Ge": 49.0, "Se": 51.0}, "method": "One cell of this glass, which learned potentials quenched from the melt and DFT then relaxed. One cell's values scatter about the glass's. The melts were cooled under a load, which was chosen to bring six trial glasses near their measured densities. So fast a quench leaves more disorder than a real glass has, and the composition may really crystallise or unmix. VASP then calculated the cells in r²SCAN+rVV10 at one k-point, without spin. A cell counts as relaxed if no force is over 0.15 eV/Å. A learned potential proposes how the ions follow a strain or a field, and directions in which it slides are pinned. That can leave one cell's modulus a fifth too high. The moduli are Voigt's averages, an upper bound. Neighbours are counted within 0.4 Å of the sum of their covalent radii but not across four-membered rings, and their means are over the atoms. The mean bond length averages each kind of bond's median. The formation energy is from the elements' crystals and molecules, whose runs had their own cutoff and k-meshes, with no correction. The electrons' responses are plain r²SCAN's. The spectrum is of independent electrons on a finer mesh, with the empty bands raised by HSE06's shift. Tauc's line is fitted where α is 100,000 to 400,000 per cm. The index is at 1550 nm, from that spectrum alone. The index leaves out the defects' absorption, below the Tauc gap or under 0.25 eV in r²SCAN. A nearly gapless cell's index can be a fifth from the others'.", "check_against_measurements": {"summary": "Against measurements on chalcogenide films and glasses, this method's mean error, and its root-mean-square error in a change, were: density 3% low and 4% (32 cases, and 1 with no value); Young's modulus 14% low and 20% (32 cases); index 7% high and 11% (18 cases); dielectric constant κ 4% high and 24% (8 cases, and 2 with no value); Tauc gap 22% low and 29% (27 cases). Over amorphous materials of all sorts, they were 1% high and 2% for 50 bond lengths, and 1% high and 13% for 53 coordination numbers. Between like materials the Tauc gap did no better than predicting no change. There were too few cases to judge dielectric constant κ. No formation energy or thermal conductivity was compared.", "properties": {"density": {"bar": "met", "least_change_taken_as_resolved": "10%"}, "Young's modulus": {"bar": "missed, with an error in a change of 20%, against a bar of 13% and 44% for predicting no change", "least_change_taken_as_resolved": "22%"}, "refractive index": {"bar": "missed, with an error in a change of 11%, against a bar of 3.5% and 22% for predicting no change", "least_change_taken_as_resolved": "13%"}, "mean bond length": {"bar": "missed, with an error in a change of 2.7% among films, against a bar of 2% and 22% for predicting no change", "least_change_taken_as_resolved": "4%"}, "mean coordination number": {"bar": "missed, with an error in a change of 13% (15% among films), against a bar of 10% and 69% for predicting no change", "least_change_taken_as_resolved": "17%"}}, "failed": {"Tauc gap, between like materials": "an error in a change of 29%, against a bar of 9% and 24% for predicting no change"}}, "atoms_in_the_cell": {"Ge": 49, "Se": 51}, "density_g_per_cm3": 4.79, "youngs_modulus_gpa": 34.023, "mean_coordination": 2.98, "mean_bond_length_angstrom": 2.471, "formation_energy_ev_per_atom": -0.134, "static_dielectric_constant": 20.373, "refractive_index": 3.589, "tauc_gap_ev": 0.787, "bulk_modulus_gpa": 23.861, "shear_modulus_gpa": 13.476, "electronic_dielectric_constant": 11.427, "hse06_gap_between_levels_at_gamma_ev": 0.82, "failures": [], "structure_from_the_learned_potential": {"cubic_cell_side_angstrom": 13.736, "positions_angstrom": {"Ge": [[9.976, 10.538, 7.655], [3.84, 5.834, 12.986], [0.219, 1.612, 0.5], [7.27, 2.798, 10.096], [1.683, 9.615, 10.326], [1.093, 11.298, 3.141], [12.671, 0.835, 12.292], [8.963, 7.886, 11.523], [11.832, 12.923, 8.223], [7.527, 5.88, 11.753], [10.312, 7.132, 7.007], [6.881, 4.883, 5.937], [11.341, 4.753, 12.611], [0.324, 7.028, 7.944], [6.24, 8.519, 0.45], [8.442, 5.629, 4.156], [9.021, 12.942, 2.355], [12.729, 10.639, 1.913], [6.414, 12.443, 9.16], [3.424, 0.919, 9.395], [11.488, 10.131, 11.365], [11.438, 12.772, 1.644], [13.119, 9.647, 13.304], [3.199, 10.125, 2.216], [13.675, 1.842, 9.491], [11.898, 3.208, 6.335], [11.182, 4.223, 2.542], [0.63, 4.012, 6.013], [0.173, 4.829, 2.689], [12.955, 0.768, 2.603], [5.588, 7.735, 4.121], [7.043, 10.766, 11.661], [3.138, 11.372, 9.318], [13.102, 7.262, 0.223], [4.098, 12.754, 6.346], [12.625, 9.849, 5.537], [1.084, 3.933, 0.566], [5.822, 12.742, 2.238], [3.91, 4.873, 10.529], [6.659, 12.111, 4.501], [1.479, 3.821, 9.526], [5.568, 8.394, 9.527], [9.478, 0.327, 8.196], [6.552, 2.251, 2.735], [12.182, 8.672, 7.782], [8.042, 3.969, 7.963], [3.108, 7.669, 1.153], [3.838, 0.331, 0.169], [3.508, 5.036, 5.157]], "Se": [[1.976, 12.824, 7.861], [8.502, 10.896, 3.401], [0.475, 13.616, 10.729], [2.525, 3.331, 7.353], [13.1, 1.124, 7.231], [5.411, 0.624, 7.846], [4.25, 0.795, 2.659], [8.261, 0.631, 10.305], [5.598, 6.875, 6.386], [5.059, 2.668, 11.015], [11.343, 11.918, 5.891], [8.847, 8.874, 6.307], [4.817, 10.71, 7.732], [1.218, 10.094, 5.222], [0.879, 7.209, 2.195], [6.272, 5.979, 0.043], [8.524, 3.771, 11.917], [11.64, 2.32, 10.714], [7.769, 7.747, 3.217], [11.21, 7.643, 10.93], [0.325, 5.439, 12.544], [11.07, 12.963, 13.026], [8.05, 0.627, 4.071], [0.802, 13.498, 4.065], [7.988, 9.253, 9.794], [11.5, 2.056, 4.033], [5.509, 3.195, 4.988], [9.043, 2.214, 6.738], [4.104, 12.773, 10.956], [1.823, 3.463, 3.895], [6.139, 5.928, 9.807], [7.478, 13.483, 0.591], [4.553, 11.44, 0.642], [3.44, 3.71, 0.395], [5.09, 9.142, 11.897], [11.699, 9.097, 3.422], [9.568, 5.594, 8.766], [1.735, 9.725, 12.728], [8.593, 4.132, 2.401], [10.973, 6.505, 0.85], [4.639, 9.903, 4.199], [0.994, 6.435, 5.713], [10.665, 5.878, 4.94], [8.561, 9.288, 13.427], [11.227, 2.89, 0.495], [4.315, 6.186, 2.864], [2.288, 7.543, 9.308], [13.276, 10.349, 9.596], [1.554, 13.32, 0.348], [13.16, 5.037, 8.874], [8.137, 12.281, 7.204]]}}, "structure_relaxed_by_dft": {"cubic_cell_side_angstrom": 13.803, "positions_angstrom": {"Ge": [[10.059, 10.57, 7.844], [3.539, 6.09, 12.971], [0.203, 1.67, 0.594], [7.415, 2.72, 10.062], [1.668, 9.709, 10.511], [1.085, 11.37, 3.18], [12.814, 0.915, 12.409], [8.855, 7.864, 11.479], [12.004, 12.964, 8.293], [7.371, 5.857, 11.634], [10.503, 7.063, 7.026], [6.964, 4.88, 5.888], [11.306, 4.774, 12.628], [0.453, 7.129, 8.005], [6.034, 8.48, 0.34], [8.506, 5.707, 4.125], [9.102, 13.041, 2.294], [12.773, 10.728, 1.948], [6.516, 12.461, 9.13], [3.561, 0.917, 9.517], [11.498, 10.188, 11.459], [11.52, 12.891, 1.635], [13.108, 9.692, 13.406], [3.233, 10.217, 2.331], [0.055, 1.874, 9.578], [11.999, 3.245, 6.328], [11.134, 4.293, 2.408], [0.727, 4.033, 5.963], [0.064, 4.929, 2.855], [13.004, 0.806, 2.679], [5.619, 7.839, 4.184], [7.004, 10.758, 11.713], [3.167, 11.404, 9.44], [13.085, 7.308, 0.267], [4.033, 12.763, 6.421], [12.722, 9.79, 5.62], [0.935, 4.044, 0.664], [5.898, 12.791, 2.18], [3.885, 4.562, 10.882], [6.773, 12.392, 4.508], [1.712, 3.765, 9.401], [5.463, 8.346, 9.486], [9.607, 0.232, 8.202], [6.482, 2.366, 2.553], [12.258, 8.679, 7.9], [8.144, 3.934, 7.925], [3.035, 7.832, 1.275], [3.802, 0.217, 0.142], [3.593, 5.056, 5.176]], "Se": [[1.999, 12.861, 7.983], [8.625, 11.095, 3.516], [0.672, 0.022, 10.922], [2.705, 3.246, 7.255], [13.242, 1.159, 7.328], [5.473, 0.587, 7.859], [4.305, 0.782, 2.617], [8.472, 0.587, 10.337], [5.662, 6.873, 6.417], [5.213, 2.46, 11.086], [11.477, 11.923, 6.051], [9.069, 8.864, 6.379], [4.835, 10.717, 7.801], [1.232, 10.122, 5.231], [0.739, 7.316, 2.246], [6.081, 5.982, 13.66], [8.489, 3.8, 11.953], [11.824, 2.394, 10.771], [7.793, 7.839, 3.262], [11.149, 7.695, 10.975], [0.212, 5.511, 12.635], [11.239, 13.04, 13.05], [8.092, 0.79, 3.882], [0.69, 13.508, 4.194], [7.901, 9.237, 9.759], [11.523, 2.07, 4.082], [5.617, 3.171, 4.896], [9.284, 2.177, 6.792], [4.194, 12.807, 11.047], [1.932, 3.552, 3.838], [5.908, 5.769, 9.714], [7.565, 13.381, 0.46], [4.548, 11.453, 0.639], [3.297, 3.917, 0.361], [4.971, 9.169, 11.868], [11.696, 9.241, 3.483], [9.659, 5.542, 8.786], [1.684, 9.809, 12.913], [8.577, 4.272, 2.286], [10.927, 6.561, 0.841], [4.766, 10.069, 4.245], [1.224, 6.487, 5.818], [10.757, 5.84, 4.939], [8.406, 9.198, 13.448], [11.189, 2.881, 0.411], [4.26, 6.36, 2.909], [2.302, 7.596, 9.539], [13.361, 10.519, 9.805], [1.482, 13.381, 0.451], [13.486, 5.081, 8.949], [8.186, 12.272, 7.197]]}}, "run_times": ["melt and quench on a learned NEP in LAMMPS, and an anneal on PET-MAD-S 1.6, 6 runs (100 atoms): 728 to 749 s each on 4 vCPUs (Intel Xeon).", "r²SCAN+rVV10 relaxation in VASP, 6 runs (100 atoms): 637 to 1,868 s each on 16 vCPUs (AMD EPYC, Intel Xeon).", "r²SCAN response to a field in VASP, 3 runs (100 atoms): 1,366 to 2,094 s each on 16 vCPUs (AMD EPYC, Intel Xeon).", "r²SCAN+rVV10 force constants in VASP, 3 runs (100 atoms): 502 to 652 s each on 16 vCPUs (AMD EPYC).", "r²SCAN+rVV10 elastic constants in VASP, 6 runs (100 atoms): 637 to 1,465 s each on 16 vCPUs (AMD EPYC, Intel Xeon).", "HSE06 levels in VASP, 4 runs (100 atoms): 91 to 178 s each on 16 vCPUs (AMD EPYC, Intel Xeon).", "r²SCAN optical spectrum in VASP, 4 runs (100 atoms): 402 to 771 s each on 16 vCPUs (AMD EPYC, Intel Xeon).", "r²SCAN response to a field in VASP, with no result: 102 s on 16 vCPUs (Intel Xeon)."]}